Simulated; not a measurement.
{"material": "amorphous B₅₆Al₂₃Na₂₁ oxide", "family": "silicate glasses and oxynitrides", "design": {"base": "B", "second": "Na", "second_percent": 21, "third": "Al", "third_percent": 23, "fourth": null, "fourth_percent": 0, "nitrogen": 0}, "nominal_atomic_percent": {"Al": 10.04, "B": 24.45, "Na": 9.17, "O": 56.33}, "method": "One cell of this glass, which learned potentials quenched from the melt and DFT then relaxed. One cell's values scatter about the glass's. Springs kept the hot anions from pairing. So fast a quench leaves more disorder than a real glass has, and the composition may really crystallise or unmix. VASP then calculated the cells in r²SCAN+rVV10 at one k-point, without spin. A cell counts as relaxed if no force is over 0.15 eV/Å. A learned potential proposes how the ions follow a strain or a field, and directions in which it slides are pinned. That can leave one cell's modulus a fifth too high. The moduli are Voigt's averages, an upper bound. Neighbours are counted within 1.32 times the cation's usual distance to its three nearest anions, and their means are over the cations. The mean bond length averages each kind of bond's median. The formation energy is from the elements' crystals and molecules, whose runs had their own cutoff and k-meshes, with no correction. The electrons' responses are plain r²SCAN's. The spectrum is of independent electrons on a finer mesh, with the empty bands raised by HSE06's shift. Tauc's line is fitted where α is 30,000 to 200,000 per cm, and no gap is given where it ends well below the cells' lowest transitions. The index is at 633 nm, from ε∞ in a finite field, with that spectrum's dispersion.", "check_against_measurements": {"summary": "Against measurements on dense films and bulk glasses of oxides and oxynitrides, this method's mean error, and its root-mean-square error in a change, were: density 1% low and 5% (45 cases); Young's modulus 18% low and 21% (29 cases); index 1% high and 3% (34 cases); dielectric constant κ 3% low and 37% (76 cases); Tauc gap 13% low and 23% (31 cases, and 1 with no value). Over amorphous materials of all sorts, they were 1% high and 2% for 50 bond lengths, and 1% high and 13% for 53 coordination numbers. No formation energy or thermal conductivity was compared.", "properties": {"density": {"bar": "met", "least_change_taken_as_resolved": "12%"}, "Young's modulus": {"bar": "missed, with an error in a change of 21% (23% among films), against a bar of 11% and 64% for predicting no change", "least_change_taken_as_resolved": "26%"}, "refractive index": {"bar": "missed, with an error in a change of 4.1% among films, against a bar of 3.5% and 19% for predicting no change", "least_change_taken_as_resolved": "7%"}, "dielectric constant κ": {"bar": "missed, with an error in a change of 37% (45% among films), against a bar of 15% and 90% for predicting no change", "least_change_taken_as_resolved": "57%"}, "Tauc gap": {"bar": "missed, with an error in a change of 23%, against a bar of 9% and 39% for predicting no change", "least_change_taken_as_resolved": "26%"}, "mean bond length": {"bar": "missed, with an error in a change of 2.7% among films, against a bar of 2% and 22% for predicting no change", "least_change_taken_as_resolved": "4%"}, "mean coordination number": {"bar": "missed, with an error in a change of 13% (15% among films), against a bar of 10% and 69% for predicting no change", "least_change_taken_as_resolved": "17%"}}}, "atoms_in_the_cell": {"Al": 10, "B": 25, "Na": 9, "O": 57}, "density_g_per_cm3": 2.129, "youngs_modulus_gpa": 38.029, "mean_coordination": 3.659, "mean_bond_length_angstrom": 1.76, "formation_energy_ev_per_atom": -2.674, "bulk_modulus_gpa": 26.463, "shear_modulus_gpa": 15.085, "failures": [], "structure_from_the_learned_potential": {"cubic_cell_side_angstrom": 10.888, "positions_angstrom": {"Al": [[1.126, 8.755, 7.551], [0.267, 3.196, 3.673], [5.123, 1.622, 5.39], [2.731, 7.857, 9.99], [5.924, 7.563, 1.38], [9.17, 9.372, 3.702], [9.793, 1.712, 8.694], [3.801, 4.136, 6.584], [3.822, 9.118, 3.517], [1.23, 10.608, 10.104]], "B": [[3.258, 9.779, 6.218], [6.771, 8.457, 3.236], [10.323, 2.707, 6.155], [6.786, 3.052, 3.755], [1.769, 5.421, 10.758], [7.547, 2.377, 9.932], [8.503, 6.795, 8.431], [9.88, 4.917, 5.247], [8.706, 4.19, 9.073], [10.443, 7.231, 4.905], [10.236, 9.911, 1.323], [7.088, 8.587, 7.654], [5.275, 10.204, 6.987], [2.095, 4.281, 1.835], [4.911, 9.441, 0.086], [7.594, 3.001, 1.346], [9.82, 0.884, 2.677], [4.352, 5.414, 1.986], [3.856, 0.862, 2.724], [9.398, 8.941, 7.838], [5.27, 4.963, 4.248], [2.014, 6.275, 6.446], [3.412, 5.405, 8.941], [3.755, 0.68, 0.418], [2.033, 7.247, 4.304]], "Na": [[8.001, 0.646, 5.724], [3.307, 1.499, 8.367], [10.442, 2.992, 0.492], [7.296, 0.023, 0.436], [0.302, 5.053, 8.114], [8.336, 5.456, 2.661], [0.878, 7.753, 1.825], [5.173, 6.632, 7.236], [0.26, 0.128, 5.644]], "O": [[4.392, 1.383, 3.835], [3.86, 1.527, 1.491], [4.229, 4.609, 8.229], [3.352, 4.668, 1.442], [3.782, 8.701, 0.178], [1.769, 9.111, 9.159], [6.989, 2.251, 0.295], [9.507, 7.724, 8.493], [10.033, 8.509, 4.931], [6.66, 2.363, 4.909], [4.984, 4.958, 5.564], [1.687, 6.761, 0.009], [10.444, 2.058, 2.577], [3.916, 10.31, 7.333], [3.587, 6.765, 8.923], [7.259, 2.472, 2.613], [8.48, 3.934, 1.12], [7.351, 7.487, 2.448], [1.751, 3.743, 2.992], [1.181, 7.017, 7.246], [2.695, 0.611, 10.478], [0.693, 6.853, 4.207], [2.181, 4.942, 6.601], [10.484, 9.603, 7.491], [9.851, 8.901, 2.155], [0.263, 0.903, 9.325], [9.534, 0.244, 1.442], [8.143, 9.437, 7.533], [3.293, 10.504, 2.671], [0.4, 9.764, 0.51], [8.822, 5.535, 8.762], [4.064, 9.43, 5.202], [9.872, 3.469, 9.141], [9.783, 1.729, 6.931], [6.429, 4.41, 3.69], [10.013, 4.503, 3.975], [8.215, 1.314, 9.406], [1.917, 9.638, 6.267], [9.908, 4.043, 6.321], [5.398, 8.554, 2.884], [7.498, 3.607, 9.278], [7.262, 7.245, 8.0], [2.334, 4.828, 9.648], [9.686, 6.256, 5.531], [1.157, 4.589, 0.827], [6.136, 8.807, 0.164], [5.899, 0.312, 6.375], [4.914, 10.815, 0.091], [0.368, 2.4, 5.228], [4.411, 5.547, 3.359], [9.581, 0.205, 3.854], [5.825, 8.985, 7.419], [7.445, 9.297, 4.025], [2.595, 7.895, 3.275], [2.72, 6.93, 5.441], [5.154, 6.075, 1.13], [3.974, 2.439, 6.416]]}}, "structure_relaxed_by_dft": {"cubic_cell_side_angstrom": 10.897, "positions_angstrom": {"Al": [[1.115, 8.764, 7.575], [0.29, 3.194, 3.686], [5.114, 1.631, 5.384], [2.74, 7.875, 10.009], [5.945, 7.554, 1.352], [9.166, 9.389, 3.752], [9.792, 1.709, 8.715], [3.775, 4.132, 6.57], [3.839, 9.124, 3.487], [1.229, 10.62, 10.13]], "B": [[3.233, 9.787, 6.208], [6.783, 8.43, 3.225], [10.338, 2.713, 6.177], [6.807, 3.049, 3.768], [1.762, 5.429, 10.771], [7.54, 2.38, 9.963], [8.505, 6.796, 8.434], [9.884, 4.918, 5.263], [8.697, 4.196, 9.106], [10.437, 7.254, 4.932], [10.25, 9.923, 1.358], [7.085, 8.585, 7.628], [5.261, 10.205, 6.971], [2.103, 4.282, 1.833], [4.949, 9.457, 0.064], [7.65, 2.981, 1.361], [9.816, 0.892, 2.706], [4.366, 5.414, 1.952], [3.91, 0.89, 2.693], [9.398, 8.962, 7.864], [5.256, 4.959, 4.229], [1.995, 6.289, 6.446], [3.388, 5.411, 8.935], [3.788, 0.69, 0.39], [2.024, 7.279, 4.306]], "Na": [[8.004, 0.697, 5.786], [3.333, 1.497, 8.374], [10.515, 2.923, 0.483], [7.345, 10.889, 0.361], [0.288, 5.062, 8.133], [8.344, 5.424, 2.651], [0.857, 7.75, 1.83], [5.163, 6.627, 7.245], [0.24, 0.137, 5.686]], "O": [[4.398, 1.428, 3.82], [3.913, 1.552, 1.456], [4.2, 4.618, 8.209], [3.355, 4.672, 1.415], [3.825, 8.704, 0.164], [1.764, 9.124, 9.182], [7.009, 2.232, 0.331], [9.502, 7.739, 8.519], [10.017, 8.532, 4.992], [6.662, 2.367, 4.927], [4.961, 4.951, 5.546], [1.711, 6.772, 0.027], [10.469, 2.052, 2.604], [3.903, 10.305, 7.329], [3.566, 6.776, 8.926], [7.343, 2.477, 2.648], [8.546, 3.902, 1.096], [7.371, 7.468, 2.426], [1.771, 3.739, 2.996], [1.156, 7.033, 7.246], [2.701, 0.609, 10.49], [0.677, 6.9, 4.219], [2.16, 4.951, 6.592], [10.489, 9.633, 7.543], [9.88, 8.924, 2.217], [0.246, 0.917, 9.384], [9.533, 0.246, 1.464], [8.138, 9.448, 7.54], [3.385, 10.52, 2.614], [0.402, 9.774, 0.531], [8.815, 5.544, 8.802], [4.03, 9.467, 5.172], [9.859, 3.463, 9.156], [9.8, 1.727, 6.954], [6.416, 4.397, 3.669], [10.03, 4.494, 3.993], [8.204, 1.32, 9.409], [1.892, 9.635, 6.276], [9.905, 4.045, 6.34], [5.404, 8.516, 2.871], [7.481, 3.618, 9.321], [7.269, 7.238, 7.962], [2.303, 4.834, 9.645], [9.684, 6.259, 5.54], [1.15, 4.597, 0.836], [6.181, 8.827, 0.165], [5.883, 0.312, 6.364], [4.944, 10.835, 0.037], [0.382, 2.41, 5.251], [4.418, 5.557, 3.328], [9.556, 0.217, 3.886], [5.819, 8.978, 7.38], [7.44, 9.261, 4.039], [2.588, 7.92, 3.267], [2.707, 6.949, 5.443], [5.183, 6.061, 1.096], [3.955, 2.434, 6.406]]}}, "run_times": ["melt and quench on the learned potential PET-MAD-S 1.6 (with VASP's single points, to correct its pressure), 6 runs (100 to 101 atoms): 2,923 to 7,580 s each on 4 vCPUs (AMD EPYC, Intel Xeon).", "r²SCAN+rVV10 relaxation in VASP, 6 runs (100 to 101 atoms): 648 to 2,015 s each on 16 vCPUs (AMD EPYC, Intel Xeon).", "r²SCAN response to a field in VASP, 4 runs (100 to 101 atoms): 761 to 1,367 s each on 16 vCPUs (AMD EPYC, Intel Xeon).", "r²SCAN+rVV10 force constants in VASP, 4 runs (100 to 101 atoms): 742 to 1,120 s each on 16 vCPUs (AMD EPYC).", "r²SCAN+rVV10 elastic constants in VASP, 5 runs (100 to 101 atoms): 1,294 to 1,968 s each on 16 vCPUs (AMD EPYC, Intel Xeon).", "HSE06 levels in VASP, 4 runs (100 to 101 atoms): 113 to 189 s each on 16 vCPUs (AMD EPYC).", "r²SCAN optical spectrum in VASP, 4 runs (100 to 101 atoms): 393 to 718 s each on 16 vCPUs (AMD EPYC, Intel Xeon).", "r²SCAN response to a field in VASP (again, by damped steps, as the Born charges had missed their sum rule), 2 runs (101 atoms): 1,929 to 2,398 s each on 16 vCPUs (AMD EPYC).", "r²SCAN+rVV10 elastic constants in VASP, with no result: 1,851 s on 16 vCPUs (AMD EPYC)."]}